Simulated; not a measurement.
{"formula": "RbHfF5", "space_group": "Cmce", "property": "large polarons", "method": {"name": "r²SCAN, by Fröhlich's model and Feynman's solution of it, from the band masses, the Born charges and the vibrations at Γ", "program": "dft", "known_error": "In our tests on six simple semiconductors and halides, the electrons' coupling lay within 20% of the value that follows from measurements in five (listed by Devreese, arXiv:cond-mat/0004497) and was half of it in CuCl (whose measured phonon we took from memory), and holes, edges of d or f bands and compounds of Pb, Bi or Po weren't tested."}, "notes": ["Spin–orbit coupling is left out. Where an edge is made of the levels of Hf, other than s levels, it can change that carrier's mass severalfold, and the other values change with the mass.", "Masses are in electron masses, at the polar phonons' energy from each band edge, and α is the Fröhlich coupling. The model leaves out short-range forces, which can trap a carrier whatever its α.", "Here k is in the reciprocal vectors of the cell that is given.", "The remaining notes are on the crystal's structure and ground state.", "The gap of a halide in r²SCAN is typically 25 to 35% too narrow, by our tests."], "values": {"electron_frohlich_coupling": 11.6, "electron_polaron_binding_meV": null, "electron_polaron_mass_m_e": null, "hole_frohlich_coupling": null, "hole_polaron_binding_meV": null, "hole_polaron_mass_m_e": null, "mean_longitudinal_polar_phonon_meV": 41}, "structure": {"cell": {"a": 13.326, "b": 7.921, "c": 7.917}, "sites": [["Rb", "8d", 0.2033, 0, 0], ["Hf", "8f", 0, 0.1621, 0.3385], ["F", "8d", 0.4121, 0, 0], ["F", "8f", 0, 0.063, 0.7907], ["F", "8f", 0, 0.2096, 0.0643], ["F", "16g", 0.1443, 0.2142, 0.2895]], "relaxed_in": "r²SCAN", "starting_structure": "a measured one from the Crystallography Open Database"}, "ground_state": {"method": "r²SCAN", "program": "dft", "energy_above_hull_meV_per_atom": 0, "magnetic_order": "none"}, "notes_on_the_results": {"notes": ["ε∞ is 2.29 and ε₀ is 8.22, and 1/ε∞ − 1/ε₀, as a mean over directions, is 0.314. The longitudinal polar modes that screen most lie between 15 and 68 meV. One mean stands for them only roughly.", "Electrons, at the zone-boundary point k = (1, 0, 0): the conductivity mass is 2.7, and α uses ⟨√m⟩² = 3.7. Summed over the polar modes, α is 11.64, and with a mean phonon of 39 meV the length √(ħ/2mω) is 5.1 Å. The polaron is bound by 680 meV, and its mass is 1700. With the band's anisotropy, the coupling adds to the polaron's mass, to first order, as α = 16.41 would in a round band. By direction and band, the masses run from about 1.7 to 190 or more, so one mass stands for them only roughly. The polaron's binding and mass count as no value, since so strongly coupled a carrier may well trap itself and hop, which a large polaron's model doesn't describe. Many carriers would lie further from the edge than the band was followed, so the conductivity mass and the polaron's mass are rough.", "Holes, at a point near k = (1, 0.26, 0): the conductivity mass is 26, and α uses ⟨√m⟩² = 19. Summed over the polar modes, α is 26.20, and with a mean phonon of 41 meV the length √(ħ/2mω) is 2.2 Å. The polaron is bound by 3070 meV, and its mass is 250000. By direction and band, the masses run from about 9.5 to 45 or more, so one mass stands for them only roughly. The polaron's binding and mass are unsure, since so strongly coupled a carrier may well trap itself and hop, which a large polaron's model doesn't describe. Many carriers would lie further from the edge than the band was followed, so the conductivity mass and the polaron's mass are rough. None of these numbers for the holes counts as a value, since in r²SCAN another valley at a point near k = (0, 0, 0.33), or a flat stretch of the band, lies within 0.05 eV of their edge, and the model leaves that out.", "Each band within 0.12 eV of an edge is calculated out to 0.4 Å⁻¹ from it, and interpolated smoothly between the calculated directions. The conductivity mass is from the carriers' mean squared speed in those bands, by Boltzmann's weights. Their kT is set to two fifths of the phonons' energy, so that a parabolic band's current would be carried at that energy.", "For the coupling and the range of masses, a band is taken as a parabola in each direction, which understates α and the polaron's mass where it flattens further out. Where it doesn't reach the phonons' energy, the parabola is fitted where it comes nearest to that, and is rough. In the coupling, a split-off band counts by its Boltzmann factor at 300 K, or is left out if it's over 0.04 eV away and flat in some direction. A polaron's mass is the conductivity mass times the factor that Feynman's whole solution gives for the ellipsoid that best fits its band.", "The remaining notes are on the crystal's structure and ground state.", "The crystal's relaxation began in space group P2_1/c with 28 atoms in the primitive cell, and ended within 0.03 Å of the higher symmetry of space group Cmce."]}, "run_times": {"this_property": ["r²SCAN DFPT Γ-point phonons, permittivity and Born charges with their ground state (28 atoms, 3×3×3 k-mesh, further k-points of its own for the field's response): 77 s on 16 vCPUs (AMD EPYC).", "r²SCAN single point with band energies, 3 runs (28 atoms, 3×3×3 k-mesh): from 10 s (bands at 15 k-points) to 33 s (bands at 196 k-points) on 16 vCPUs (AMD EPYC), summing to 69 s.", "r²SCAN single point with band energies (28 atoms, 3×3×3 k-mesh, bands at 6 k-points): 21 s on 4 vCPUs (AMD EPYC).", "Together these used 40 vCPU-minutes."]}}